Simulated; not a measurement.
{"formula": "HfZrO4", "space_group": "P-4m2", "property": "dielectric response", "method": {"name": "r²SCAN perturbation theory, at 0 K", "program": "dft", "known_error": "In our tests against measurements, in r²SCAN, electronic permittivities under 5, in transition metals' compounds, were typically 10% off (4 crystals), and static ones over 40 were from 6 to 130% too high, the largest worst (8, mostly measured at room temperature)."}, "notes": ["The indices and the reflectance, at normal incidence, hold well below the gap and above the vibrations, and the polarisability is by Clausius and Mossotti's relation. A single permittivity is a mean over directions, and the single index and the reflectance follow from the mean electronic permittivity. The principal indices are listed lowest first, and the birefringence is their spread.", "Tensors have x along a and y in the plane of a and b, and a Born tensor is that of the atom at its site's listed position, with a row for each direction of the field. An element's sites are numbered in the structure's order.", "The listed frequencies are harmonic, at Γ and transverse, with each degenerate set given once. Stability away from Γ wasn't calculated.", "The static permittivity is for a cell that keeps its shape, so it leaves out any part from a piezoelectric strain.", "The values leave out spin–orbit coupling.", "The remaining notes are on the crystal's structure and ground state.", "The gap in r²SCAN is typically 20 to 30% too narrow, by our tests."], "values": {"static_permittivity": 74.9, "electronic_permittivity": 4.9, "ionic_permittivity": 70.0, "refractive_index": 2.21, "principal_refractive_indices": [2.133, 2.253, 2.253], "birefringence": 0.121, "reflectance_below_the_gap": 0.143, "electronic_polarisability_Å3_per_formula_unit": 9.07, "static_permittivity_tensor": [[104, 0, 0], [0, 104, 0], [0, 0, 17.3]], "electronic_permittivity_tensor": [[5.08, 0, 0], [0, 5.08, 0], [0, 0, 4.55]], "born_charges_e": [{"site": "Hf", "mean": 5.31, "tensor": [[5.52, 0, 0], [0, 5.52, 0], [0, 0, 4.89]]}, {"site": "Zr", "mean": 5.4, "tensor": [[5.71, 0, 0], [0, 5.71, 0], [0, 0, 4.77]]}, {"site": "O1", "mean": -2.65, "tensor": [[-2.06, 0, 0], [0, -3.48, 0], [0, 0, -2.41]]}, {"site": "O2", "mean": -2.7, "tensor": [[-3.63, 0, 0], [0, -2.07, 0], [0, 0, -2.42]]}], "infrared_active_frequencies_cm-1": [78, 125, 256, 334, 444, 452, 600, 660], "permittivity_that_each_adds": [57.9, 3.56, 0.58, 3.68, 0.04, 4.27, 0.0, 0.0], "other_optical_frequencies_cm-1": [307, 654], "highest_polar_longitudinal_frequency_cm-1": 735}, "measured": ["Measured on Hf0.5Zr0.5O2 (alloy, Pca21): static permittivity 36 (10 nm film, 1 kHz, zero bias, oxygen-rich (10 s ozone dose), ferroelectric, small-signal capacitance).", "Measured on Hf0.5Zr0.5O2 (alloy, mixed orthorhombic/tetragonal): static permittivity 36 (298 K, 10 nm ALD film, oxygen-rich (10 s ozone dose), 1 kHz, zero bias, small-signal capacitance).", "Measured on Hf0.5Zr0.5O2 (alloy): static permittivity 61 (10 nm film, 1 kHz, zero bias, oxygen-deficient (0.1 s ozone dose), mixed orthorhombic/tetragonal, small-signal capacitance)."], "structure": {"cell": {"a": 3.589, "c": 5.215}, "sites": [["Hf", "1a", 0, 0, 0], ["Zr", "1c", 0.5, 0.5, 0.5], ["O", "2g", 0, 0.5, 0.1951], ["O", "2g", 0, 0.5, 0.6979]], "relaxed_in": "r²SCAN", "starting_structure": "an ordered model of a disordered alloy, made by putting other elements into a structure from the Materials Project or the Crystallography Open Database and relaxing it with the learned potential PET-OMat"}, "ground_state": {"method": "r²SCAN", "program": "dft", "energy_above_hull_meV_per_atom": 38, "magnetic_order": "none"}, "notes_on_the_results": {"notes": ["Of the 70.0 that the ions add to the mean permittivity, 57.9 comes from the vibration at 78 cm⁻¹ (kinetic energy 84% O and 16% Hf). The polar vibrations' mean frequency, weighted by what each adds and taken over inverse squares, is 85 cm⁻¹.", "The lowest optical vibration's kinetic energy is 84% O and 16% Hf, and the highest one's 99% O."]}, "run_times": {"this_property": ["r²SCAN DFPT Γ-point phonons, permittivity and Born charges with their ground state (6 atoms, 150 k-points, further k-points of its own for the field's response): 18 s on 4 vCPUs (AMD EPYC)."]}}